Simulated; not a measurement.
{"formula": "AlCl3", "space_group": "C2/m", "property": "Seebeck coefficient against doping and temperature", "of": {"carriers": "electrons"}, "method": {"name": "Boltzmann equation at a constant relaxation time, on HSE06's bands with spin–orbit coupling, as our own script fitted them to its levels and r²SCAN's", "program": "The DFT code and BoltzTraP2 26.3.1", "known_error": "In our only tests with gaps over 1 eV in r²SCAN, on three oxides and TiCoSb, whose gaps reach 2.2 eV, it fell short of all 14 measured coefficients, typically by a third."}, "notes": ["BoltzTraP2 interpolated the bands from 285 k-points that symmetry leaves distinct, and misses further points near the edges by about 1 meV.", "Each mass is that of one parabolic band with as many electrons and the same conductivity or Seebeck coefficient.", "The values without an axis are for grains of all orientations side by side. In so low a symmetry the axes are the conductivity's principal ones, which are found anew at each doping and temperature.", "While one sign of carrier conducts, the coefficient depends on how the relaxation time changes with energy, and not on its length. The second set of values has scattering in proportion to the density of states, which in doped crystals missed measurements by more, nearly always falling short, and sometimes had the wrong sign.", "The highest power factor is sought among the dopings of 10¹⁷ to 10²¹ per cm³ that give the coefficient the carriers' own sign, and leave the Fermi level within 0.5 eV of the gap.", "Doping only moves the Fermi level in the static crystal's bands, which is crude at 10²¹ per cm³. Phonon drag and polarons are left out, and whether the crystal can be so doped or so heated isn't calculated.", "The remaining notes are on the crystal's structure and ground state.", "The gap of a halide in r²SCAN+rVV10 is typically 25 to 35% too narrow, by our tests."], "structure": {"cell": {"a": 5.924, "b": 10.254, "c": 6.12, "beta": 108.36}, "sites": [["Al", "4g", 0, 0.1665, 0], ["Cl", "4i", 0.2165, 0, 0.2294], ["Cl", "8j", 0.2478, 0.1783, 0.7727]], "relaxed_in": "r²SCAN+rVV10", "starting_structure": "a measured one from the Crystallography Open Database"}, "values": {"net_doping_per_cm3": [1e+18, 1e+19, 1e+20, 1e+21], "seebeck_coefficient_microvolt_per_K": {"300 K": [-561, -364, -182, -66], "600 K": [-669, -471, -279, -116], "900 K": [-727, -529, -333, -151]}, "seebeck_coefficient_with_scattering_by_density_of_states_microvolt_per_K": {"300 K": [-496, -300, -120, -19], "600 K": [-591, -393, -201, -51], "900 K": [-651, -453, -258, -87]}, "seebeck_coefficient_by_axis_microvolt_per_K": {"best conducting": {"300 K": [-564, -367, -186, -77], "600 K": [-682, -485, -293, -134], "900 K": [-743, -545, -349, -166]}, "second": {"300 K": [-560, -363, -181, -61], "600 K": [-661, -463, -270, -99], "900 K": [-712, -513, -317, -132]}, "third": {"300 K": [-558, -361, -178, -51], "600 K": [-657, -459, -266, -101], "900 K": [-715, -516, -321, -142]}}, "conductivity_over_relaxation_time_1e18_per_ohm_m_s": {"300 K": [0.027, 0.27, 2.6, 20], "600 K": [0.022, 0.22, 2.2, 18], "900 K": [0.018, 0.18, 1.8, 15]}, "conductivity_over_relaxation_time_by_axis_1e18_per_ohm_m_s": {"best conducting": {"300 K": [0.032, 0.32, 3.1, 27], "600 K": [0.029, 0.28, 2.8, 25], "900 K": [0.025, 0.25, 2.5, 23]}, "second": {"300 K": [0.027, 0.27, 2.5, 19], "600 K": [0.022, 0.22, 2.1, 16], "900 K": [0.017, 0.17, 1.6, 13]}, "third": {"300 K": [0.021, 0.21, 2.0, 14], "600 K": [0.017, 0.17, 1.6, 12], "900 K": [0.013, 0.13, 1.2, 9.9]}}, "fermi_level_above_the_conduction_band_bottom_eV": {"300 K": [-0.1, -0.04, 0.03, 0.17], "600 K": [-0.27, -0.15, -0.02, 0.14], "900 K": [-0.47, -0.29, -0.11, 0.11]}, "conductivity_mass_in_electron_masses": {"300 K": [1.1, 1.1, 1.1, 1.4], "600 K": [1.3, 1.3, 1.3, 1.6], "900 K": [1.5, 1.5, 1.6, 1.8]}, "seebeck_mass_in_electron_masses": {"300 K": [1.7, 1.7, 1.8, 2.2], "600 K": [2.0, 2.0, 2.0, 2.2], "900 K": [2.0, 2.0, 2.0, 2.1]}, "highest_power_factor_over_relaxation_time_1e10_W_per_m_K2_s": {"300 K": 9.8, "600 K": 25, "900 K": 35}, "doping_at_that_power_factor_per_cm3": {"300 K": 4e+20, "600 K": 6e+20, "900 K": 8e+20}, "seebeck_coefficient_at_that_power_factor_microvolt_per_K": {"300 K": -100, "600 K": -150, "900 K": -171}, "gap_of_these_bands_eV": 6.58}, "ground_state": {"method": "r²SCAN+rVV10", "program": "dft", "energy_above_hull_meV_per_atom": 0, "magnetic_order": "none"}, "notes_on_the_results": {"notes": ["The bands are r²SCAN's, corrected by a fit to HSE06's own levels at 60 k-points. Near the edges the fit misses a point that is left out of it by about 7 meV, on average.", "The bands have a gap of 6.58 eV, against a gap of 5.80 eV in r²SCAN with spin–orbit coupling.", "Within 0.3 eV of their bottom, the conduction bands have minima at the zone-boundary point k = (0.5, 0.5, −0.5) (2 valleys) and at the zone-boundary point k = (0, 1, 0) (one valley, 0.09 eV higher). Here k is in the reciprocal axes of the conventional cell. Valleys with a barrier of under 15 meV between them count as one."]}, "run_times": {"this_property": ["r²SCAN single point, 2 runs (8 atoms): 4 s (60 k-points) and 7 s (240 k-points) on 4 vCPUs (Intel Xeon 6975P-C).", "r²SCAN single point with band energies, 2 runs (8 atoms, 60 k-points): 5 s (bands at 12 k-points) and 6 s (bands at 95 k-points) on 4 vCPUs.", "r²SCAN+SOC single point with band energies, 4 runs (8 atoms, 60 k-points): from 9 s (bands at 12 k-points) to 28 s (bands at 205 k-points) on 16 vCPUs (Intel Xeon), summing to 67 s.", "Gaussian-process model of a hybrid's correction to the bands, 3 runs: 2 to 3 s each on 4 vCPUs (AMD EPYC), summing to 7 s.", "HSE06+SOC single point with band energies, 2 runs (8 atoms, 30 k-points, light settings): 35 s (bands at 28 k-points) and 74 s (bands at 20 k-points) on 16 vCPUs.", "BoltzTraP2, band interpolation and Boltzmann transport (8 atoms, 10 bands, 285 irreducible k-points): 7 s on 4 vCPUs (AMD EPYC).", "BoltzTraP2, band interpolation and search for valleys (8 atoms, 10 bands, 285 irreducible k-points): 3 s on 4 vCPUs (AMD EPYC).", "Together these used 50 vCPU-minutes."]}}